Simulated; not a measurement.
{"formula": "TiO2", "space_group": "I4_1/amd", "property": "the electronic and static permittivities, Born charges and optical vibrations at Γ", "method": {"name": "the dielectric response, starting from the crystal as relaxed in PBE", "program": "our DFT code", "run_in": "PBE", "as_run": ["Our DFT code calculated the response to a field and the vibrations at Γ by perturbation theory in PBE, for the relaxed crystal."], "by_quantity": ["birefringence: PBE, of the electrons alone, at long wavelengths; in size", "refractive index: PBE, of the electrons alone, at long wavelengths"], "in_general": "Perturbation theory gives the electronic permittivity and, except in most magnets, the Born charges. Where it can't take the ground state's functional, another stands in. Harmonic vibrations give the ions' part. Against measurements, r²SCAN's electronic permittivity was typically 5% off (HSE06's 2%), at worst 31% high or 66% low, and the top frequency 3%. Across 120 crystals, r²SCAN's static permittivity was typically 4% off below 20, and 21% above. Our DFT code gives the electrons' response and force constants. A repeat uses VASP. Our own scripts take slopes where runs give only forces or Berry phases, impose symmetry and sum rules, find the modes, and apply Gonze and Lee's formulas."}, "notes": ["Our DFT code calculated the response to a field and the vibrations at Γ by perturbation theory in PBE, for the relaxed crystal."], "values": {"electronic_permittivity": 6.66, "static_permittivity": 63.7, "refractive_index": 2.581, "birefringence": 0.106, "lowest_optical_vibration_at_Γ_in_cm⁻¹": 111, "highest_vibration_at_Γ_without_the_longitudinal_shift_in_cm⁻¹": 599, "highest_vibration_at_Γ_with_the_longitudinal_shift_in_cm⁻¹": 815}, "structure": {"origin_choice": 2, "cell": {"a": 3.799, "c": 9.701}, "sites": [["Ti", "4a", 0, 0.75, 0.125], ["O", "8e", 0, 0.25, 0.0815]], "relaxed_in": "PBE", "starting_structure": "a measured one from the Crystallography Open Database"}, "notes_on_the_results": {"notes": ["Electronic permittivity ε∞, with the ions held: 6.84 in the plane of a and b and 6.30 along c, with a mean of 6.66. Well below the gap and above the vibrations, the mean gives a refractive index of 2.581, and the birefringence is 0.106, with the lower index for a field along c.", "Born charges in e, as means over directions: Ti +6.29, O −3.14 (principal values −5.45, −2.87 and −1.11).", "Static permittivity, with the ions free and the cell held: 79.1 in the plane of a and b and 33.0 along c, with a mean of 63.7. Of the 57.0 that the ions add to the mean, 42.9 comes from the vibration at 207 cm⁻¹ (kinetic energy 60% O and 40% Ti), 8.90 from that at 301 cm⁻¹ (60% O and 40% Ti) and 5.22 from that at 395 cm⁻¹ (99% O). The polar vibrations' mean frequency, weighted by what each adds and taken over inverse squares, is 224 cm⁻¹.", "Optical vibrations at Γ, without the longitudinal shift, in cm⁻¹: 111 (×2), 175 (×2), 207* (×2), 301*, 360, 395* (×2), 479, 495, 521, 599 (×2). Those marked * are infrared-active. The lowest one's kinetic energy is 100% Ti, and the highest one's 100% O. With the field that a long polar wave brings, the highest frequency in any direction is 815 cm⁻¹, and that vibration's kinetic energy is 72% O and 28% Ti."]}, "run_times": {"this_calculation": ["Our DFT code, PBE DFPT Γ-point phonons, permittivity and Born charges with their ground state (6 atoms, 200 k-points, 480-point k-mesh for the field's response in a reduced basis): 79 s on 4 vCPUs (AMD EPYC)."]}}